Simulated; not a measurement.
{"formula": "C4H4N2", "space_group": "P2_1/c", "property": "spin–orbit splittings at the band edges", "method": {"name": "r²SCAN with spin–orbit coupling", "program": "dft", "known_error": "In our tests on 11 semiconductors with no atom heavier than tellurium, r²SCAN's split-off energies were typically 5% under the measured ones (in Carrier and Wei, arXiv:cond-mat/0403409), while its gaps are usually too narrow, and its spin splittings have had only one test against measurement (Sakano et al., arXiv:1205.3005)."}, "notes": ["The bands, and so the gap, were made self-consistent with spin–orbit coupling, with no atom moved.", "The crystal has an inversion, which with time reversal keeps every level twofold, so no band's spins are split.", "Coordinates of k are in the reciprocal axes of the conventional cell.", "The remaining notes are on the crystal's structure and ground state.", "In a crystal of molecules, the gap in r²SCAN+rVV10 was typically 35 to 45% narrower than by G₀W₀ in our tests."], "structure": {"cell": {"a": 10.927, "b": 3.572, "c": 10.92, "beta": 117.02}, "sites": [["C", "4e", 0.0509, 0.1176, 0.1296], ["C", "4e", 0.1285, 0.1257, 0.0581], ["C", "4e", 0.3705, 0.6193, 0.9412], ["C", "4e", 0.4508, 0.6291, 0.0831], ["H", "4e", 0.0926, 0.2169, 0.2351], ["H", "4e", 0.2337, 0.2264, 0.1078], ["H", "4e", 0.2652, 0.7205, 0.8954], ["H", "4e", 0.4102, 0.7366, 0.1506], ["N", "4e", 0.0783, 0.4918, 0.4283], ["N", "4e", 0.4192, 0.4899, 0.8573]], "relaxed_in": "r²SCAN+rVV10", "starting_structure": "a measured one from the Crystallography Open Database"}, "values": {"r²SCAN_gap_without_the_coupling_eV": 2.76, "r²SCAN_gap_with_the_coupling_eV": 2.76, "valence_top_at": "Γ", "conduction_bottom_at": "zone-boundary point k = (0.5, 0.5, −0.5)", "valence_spin_splitting_meV": 0, "valence_spin_splitting_coefficient_α_eV_Å": 0, "conduction_spin_splitting_meV": 0, "conduction_spin_splitting_coefficient_α_eV_Å": 0}, "ground_state": {"method": "r²SCAN+rVV10", "program": "dft", "energy_above_hull_meV_per_atom": 266, "magnetic_order": "none"}, "notes_on_the_results": {"notes": ["Without the coupling, neither edge is a threefold level that lies clear of the other bands, so no split-off energy is given.", "The remaining notes are on the crystal's structure and ground state.", "Its volume ends 10% smaller and its cell's b ends 6% shorter than in the measured structure from which it began. The calculation leaves out thermal and zero-point expansion.", "Another structure of this formula, a measured one (COD 4516344) in space group Pna2_1, made of separate C₄H₄N₂ molecules whose atoms are bonded differently, lies 20 meV per atom below the crystal."]}, "run_times": {"this_property": ["r²SCAN single point (40 atoms, 32 k-points): 11 s on 4 vCPUs (AMD EPYC).", "r²SCAN single point (40 atoms, 96 k-points): 8 s on 16 vCPUs (AMD EPYC).", "r²SCAN single point with band energies, 2 runs (40 atoms, 32 k-points): 8 s (bands at 22 k-points) and 12 s (bands at 68 k-points) on 16 vCPUs (AMD EPYC).", "r²SCAN+SOC single point with band energies (40 atoms, 32 k-points, with a search for the band edges over many further k-points): 15 s on 16 vCPUs (AMD EPYC).", "Together these used 12 vCPU-minutes."]}}